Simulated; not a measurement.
{"film": "amorphous Si₂N₂O", "guest": "Re", "charge": "0", "method": "Plane-wave PAW DFT in our DFT code, at Γ, in fixed periodic cells with one added atom of the guest. Many starts were proposed by a learned potential, and r²SCAN found every structure here, with a cutoff of 330 eV, coarse grids and a held total spin. Energies are single points at those structures, with a free spin and the program's search for lower electronic states, in r²SCAN, r²SCAN+rVV10 and PBEsol at 570 eV, and in HSE06 and DD-PBE0 at 510 eV. (The cutoffs are smooth, and the program's warnings quote their upper ends, 10% higher.) Another method may prefer another site, spin or path than r²SCAN's. DD-PBE0 is PBE0 with 1/ε∞ of exact exchange, here 0.3. A full shell with a wide gap was tested for a magnetic state only in r²SCAN. There is no spin–orbit coupling, and no thermal or zero-point term. A cell's highest filled and lowest empty Kohn–Sham levels are given where they lie at the guest, shifted for its images, which can put them outside the gap.", "cells": "The film is modelled by 6 periodic cells, with no surface, which were chosen from 32 for a low energy, a wide gap and few dangling bonds. First the learned potential PET-MAD-S 1.6 quenched 1 from the melt at a median rate of about 60 K/ps, with springs to keep hot anions from pairing; learned NEP potentials quenched 5 from the melt at a median rate of about 4 K/ps and a chosen density, with springs against gas molecules, and the learned PET-MAD-S 1.6 annealed those. r²SCAN, in an earlier build of our DFT code, then aged each by keeping whichever of over 100 local disturbances lowered it, and r²SCAN+rVV10 relaxed it to zero stress. This record uses 3 of them.", "check_against_measurements": "This film and charge haven't been checked. In the method's main check, which it missed, singly charged ions' barriers in SiO₂ and As₂Se₃ were about a quarter too low. Six looser comparisons were from 56% too low to 31% too high, and four disputed or doubtful measurements were missed by factors of 2 to 9.", "known_errors": "Cells' barriers scatter by a median 21% of their mean. A missed chain leaves a barrier too high, and a missed site too low. Searched twice as hard from another seed, 11 barriers under 2.8 eV moved by a mean of 7% (37% at worst). Higher ones are usually too high: 11 moved by a mean of 12% (39% at worst), mostly downwards. The RPA, at r²SCAN's structures, differed from 113 full shells' barriers by a mean of 4%, and VASP's r²SCAN from 14 barriers by 1%. In cells four times as large, 9 barriers at charge +1 moved by a mean of 1.4%, and 3 other saddles weren't found again. Real films have rarer and deeper traps, and other defects, than a few small cells do.", "film_alone": {"atoms_in_a_cell": {"N": 44, "O": 22, "Si": 44}, "density_g_per_cm3": 2.84, "r²SCAN_permittivity_at_Γ_as_a_median_of_three_cells": {"static": 6.3, "optical": 3.3}, "gap_at_Γ_eV": {"r²SCAN": 3.74, "r²SCAN+rVV10": 3.68, "PBEsol": 3.19, "HSE06": 4.68, "DD-PBE0": 5.89}, "flaws_summed_over_these_cells": {"O with 3 bonds": 1, "Si with 5 bonds": 1, "N with 4 bonds": 1, "N with 2 bonds": 1}}, "definitions": "A cell's barrier is the highest top on the lowest chain of hops found that takes the guest from its lowest site to a site at least 10 Å away, and counts from the lowest site. The search, in r²SCAN, pulled the guest from the low sites in many directions, ran elastic bands between some of them, converged the saddles that mattered, and relaxed to both sides of each. The other methods were run only at the first site and r²SCAN's one or two highest tops, so they can miss their own highest. It's that atom's own barrier, with no field and no other defect. The charge is the whole cell's, and the barrier has no correction for its images. The film's strain energy is that of its atoms as they stand, with the guest taken away, over the untouched film. Its lasting change compares the last site with the first, each emptied and relaxed. Two of the film's atoms count as bonded up to 0.33 Å over their covalent radii's sum, unless both are Si, Ge, B or P and they share two or more N, O or C neighbours. A bond is listed as broken or made only if their distance also changes by over 0.5 Å, and a metal's contacts with metals, Si or Ge aren't listed.", "this_charge's_mean_energy_over_the_stablest_at_mid-gap_eV": {"r²SCAN": 0.0, "HSE06": 0.0}, "methods_spread_percent_of_r²SCAN's": 7, "methods_agree_on_the_cells'_order": true, "rates": {"about": "log₁₀ of the rate a second of such a move, from each method's mean barrier, with an assumed prefactor of 10¹³ a second, no field, and the film and the charge unchanged. An error of 0.2 eV is 1.5 powers of ten at 400 °C.", "100 °C": {"r²SCAN": -39.7, "r²SCAN+rVV10": -40.1, "PBEsol": -36.3, "HSE06": -37.6, "DD-PBE0": -38.2, "r²SCAN's_slowest_and_fastest_cells": [-52.8, -29.1]}, "400 °C": {"r²SCAN": -16.2, "r²SCAN+rVV10": -16.4, "PBEsol": -14.3, "HSE06": -15.1, "DD-PBE0": -15.4, "r²SCAN's_slowest_and_fastest_cells": [-23.5, -10.4]}}, "by_cell": {"cell 1": {"search": "12 paths that a learned potential proposed, 748 pulls (115 of them drawing together atoms of the film that had lost a bond) and 23 bands met 169 sites and 56 converged saddles, in 22,181 force calls, of which the last 7,414 gained little or nothing.", "r²SCAN": {"lowest_site": {"film's_bonds_changed": {"broken": {"Si–N": 2}}, "neighbours_Å": "N 2.00, N 2.12, Si 2.35, Si 2.55, O 2.76, N 2.76", "guest's_Bader_charge_e": 0.39, "cell's_moment_μB": 3.0, "guest's_Hirshfeld_moment_μB": 2.34, "highest_filled_level": {"over_the_film's_valence_edge_eV": 1.06, "share_on_the_guest": 0.47}, "lowest_empty_level": {"over_the_film's_valence_edge_eV": 2.25, "share_on_the_guest": 0.67}, "film's_strain_energy_eV": 5.26, "atoms_within_3.6_Å_of_the_guest_xyz": "N 1.63 1.15 0.13; N -1.96 0.07 0.81; Si -1.22 1.48 -1.35; Si 1.48 -0.15 -2.07; O -0.17 0.36 2.73; N 1.30 -1.78 1.66; Si -1.67 -0.32 2.45; N 0.02 2.65 -1.42; Si 1.35 2.84 -0.32; O -1.67 0.57 -2.64; Si 1.16 -0.56 2.94; Si 2.96 0.64 1.09; O 2.13 -1.65 -1.90; Si -3.16 1.26 0.62; N -1.35 -1.99 2.50; N -2.58 2.35 -0.64; Si 0.02 -2.94 2.06"}, "highest_top": {"distance_from_the_lowest_site_Å": 7.5, "film's_bonds_changed_since_then": {"broken": {"Si–N": 1}, "made": {"Si–N": 2}}, "neighbours_Å": "N 1.93, Si 2.36, O 2.47, Si 2.93", "guest's_Bader_charge_e": 0.15, "cell's_moment_μB": 3.0, "guest's_Hirshfeld_moment_μB": 2.5, "highest_filled_level": {"over_the_film's_valence_edge_eV": 1.2, "share_on_the_guest": 0.45}, "lowest_empty_level": {"over_the_film's_valence_edge_eV": 2.78, "share_on_the_guest": 0.56}, "film's_strain_energy_eV": 4.03, "atoms_within_3.6_Å_of_the_guest_xyz": "N 0.62 1.82 0.21; Si 2.19 0.06 0.87; O -1.53 1.59 -1.10; Si -0.88 2.58 0.06; O -2.66 0.42 0.94; Si 2.21 -0.16 -1.92; O 0.77 -0.30 -2.82; Si -1.81 1.12 2.17; N 2.89 -0.85 -0.43; Si 2.17 2.31 -0.34; O 2.12 -0.51 2.38; O -0.54 0.74 3.15; O -0.72 -2.90 -1.44; N 3.10 1.52 0.86; N 2.61 1.58 -1.87; N -1.68 2.77 1.56"}, "hops": [{"top_eV": 3.34, "neighbours_at_the_top_Å": "O 1.91, Si 2.26, N 2.61, O 2.62", "next_site_eV": 1.95, "neighbours_there_Å": "N 2.04, N 2.06, N 2.33, Si 2.35, Si 2.50", "guest_moves_Å": 5.0, "film's_largest_move_Å": 1.5, "lesser_sites_passed": 6}, {"top_eV": 3.11, "top_is": "the highest point of a pull or a band, as no saddle converged", "neighbours_at_the_top_Å": "N 2.04, N 2.23, N 2.23, Si 2.36, Si 2.37, N 2.68, N 2.73", "next_site_eV": 2.75, "neighbours_there_Å": "N 2.04, N 2.16, Si 2.29, N 2.34, Si 2.42, N 2.50", "guest_moves_Å": 1.6, "film's_largest_move_Å": 0.5}, {"top_eV": 3.17, "neighbours_at_the_top_Å": "N 2.03, Si 2.25, N 2.28, N 2.47, N 2.64, N 2.71", "next_site_eV": 2.43, "neighbours_there_Å": "N 2.09, N 2.24, Si 2.30, O 2.36, O 2.56", "guest_moves_Å": 1.8, "film's_largest_move_Å": 0.7}, {"top_eV": 3.55, "neighbours_at_the_top_Å": "N 2.11, O 2.19, Si 2.37, Si 2.39, O 2.44, N 2.46, Si 2.50, N 2.64", "next_site_eV": 2.37, "neighbours_there_Å": "N 1.98, O 2.40, Si 2.43, O 2.52, Si 2.54, N 2.65", "guest_moves_Å": 2.6, "film's_largest_move_Å": 0.6, "lesser_sites_passed": 1}, {"top_eV": 2.88, "neighbours_at_the_top_Å": "O 2.25, Si 2.48", "next_site_eV": 2.3, "neighbours_there_Å": "O 2.01, O 2.24, Si 2.37, N 2.43", "guest_moves_Å": 3.0, "film's_largest_move_Å": 0.5, "lesser_sites_passed": 2}, {"top_eV": 3.7, "neighbours_at_the_top_Å": "N 1.93, Si 2.36, O 2.47, Si 2.93", "next_site_eV": 2.57, "neighbours_there_Å": "O 2.02, N 2.16, Si 2.27, Si 2.34, N 2.63", "guest_moves_Å": 5.6, "film's_largest_move_Å": 1.5, "lesser_sites_passed": 6}], "film's_bonds_changed_at_the_end": {"broken": {"Si–N": 1, "Si–O": 1}, "made": {"Si–N": 2}}, "lasting_change_in_the_film_eV": 0.0}}, "cell 2": {"search": "11 paths that a learned potential proposed, 940 pulls (339 of them drawing together atoms of the film that had lost a bond) and 35 bands met 400 sites and 72 converged saddles, in 37,408 force calls, of which the last 410 gained little or nothing.", "r²SCAN": {"first_site": {"film's_bonds_changed": {"broken": {"Si–N": 8, "Si–O": 1}, "made": {"Si–N": 5, "Si–O": 1}}, "neighbours_Å": "N 2.02, N 2.02, N 2.15, Si 2.44", "guest's_Bader_charge_e": 1.03, "cell's_moment_μB": 1.0, "guest's_Hirshfeld_moment_μB": 1.42, "highest_filled_level": {"over_the_film's_valence_edge_eV": 1.78, "share_on_the_guest": 0.5}, "lowest_empty_level": {"over_the_film's_valence_edge_eV": 2.69, "share_on_the_guest": 0.57}, "film's_strain_energy_eV": 6.88, "atoms_within_3.6_Å_of_the_guest_xyz": "N 0.13 -0.22 -2.00; N 1.50 1.05 0.87; N -2.14 -0.06 -0.24; Si -0.22 -2.40 0.39; Si -2.43 -0.65 1.31; O -1.73 0.50 2.25; Si 0.10 -1.90 -2.20; N -1.57 -2.20 1.47; Si 3.08 0.35 0.58; N 2.91 -1.29 0.05; Si 0.73 0.96 -3.06; Si 1.47 2.72 1.31; N -1.15 -2.89 -1.32; Si -3.11 1.34 -0.58; N -2.03 2.54 -1.27; O 0.55 0.39 3.51"}, "highest_top": {"distance_from_the_lowest_site_Å": 9.2, "film's_bonds_changed_since_then": {"broken": {"Si–N": 2, "Si–O": 1}, "made": {"Si–N": 5, "Si–O": 1}}, "neighbours_Å": "N 2.33, N 2.37, Si 2.47, N 2.60, Si 2.60, Si 2.61, O 2.63, N 2.64, Si 2.66", "guest's_Bader_charge_e": 0.19, "cell's_moment_μB": 3.0, "guest's_Hirshfeld_moment_μB": 2.35, "highest_filled_level": {"over_the_film's_valence_edge_eV": 0.95, "share_on_the_guest": 0.6}, "lowest_empty_level": {"over_the_film's_valence_edge_eV": 2.73, "share_on_the_guest": 0.57}, "film's_strain_energy_eV": 2.83, "atoms_within_3.6_Å_of_the_guest_xyz": "N -2.04 -1.13 0.09; N 2.26 0.28 -0.68; Si 0.70 -0.87 2.20; N -0.22 2.59 0.14; Si -2.20 -0.06 -1.39; Si -1.83 -0.61 1.76; O -1.90 1.03 1.51; N 1.45 1.19 1.86; Si 2.25 -1.40 -0.11; O 1.64 -1.93 1.31; Si -1.90 2.24 0.39; O -1.24 -0.64 -2.62; Si 1.85 1.29 -2.02; N 1.61 -2.15 -1.51; N 0.30 1.82 -2.61; Si 0.86 2.70 1.55; N -0.78 -1.56 2.77; N -2.58 1.68 -1.18; Si 0.40 3.10 -1.40"}, "hops": [{"top_eV": 2.71, "neighbours_at_the_top_Å": "N 2.13, N 2.16, N 2.17, Si 2.33, Si 2.40, N 2.44", "next_site_eV": 1.75, "neighbours_there_Å": "N 2.09, N 2.20, Si 2.33, O 2.44, Si 2.46", "guest_moves_Å": 1.8, "film's_largest_move_Å": 2.1, "lesser_sites_passed": 4}, {"top_eV": 2.82, "neighbours_at_the_top_Å": "N 2.01, O 2.09, Si 2.25, N 2.31, Si 2.59", "next_site_eV": 1.72, "neighbours_there_Å": "N 1.92, O 2.06, Si 2.38, O 2.69", "guest_moves_Å": 3.5, "film's_largest_move_Å": 0.7, "lesser_sites_passed": 4}, {"top_eV": 2.9, "neighbours_at_the_top_Å": "N 2.09, Si 2.30, Si 2.40, N 2.45, N 2.54, N 2.55", "next_site_eV": 1.2, "neighbours_there_Å": "N 2.02, O 2.09, Si 2.33", "guest_moves_Å": 6.8, "film's_largest_move_Å": 0.8, "lesser_sites_passed": 4}, {"top_eV": 2.43, "neighbours_at_the_top_Å": "O 1.91, N 2.09, O 2.19, Si 2.43, N 2.56", "next_site_eV": 1.05, "neighbours_there_Å": "O 1.90, O 2.11, Si 2.41, N 2.47, Si 2.76, N 2.77", "guest_moves_Å": 1.7, "film's_largest_move_Å": 1.0, "lesser_sites_passed": 1}, {"top_eV": 2.67, "neighbours_at_the_top_Å": "O 1.89, N 2.13, N 2.36, Si 2.61", "next_site_eV": 1.38, "neighbours_there_Å": "N 2.03, N 2.10, O 2.20, Si 2.50, O 2.66", "guest_moves_Å": 1.3, "film's_largest_move_Å": 0.9, "lesser_sites_passed": 1}, {"top_eV": 3.12, "neighbours_at_the_top_Å": "N 2.33, N 2.37, Si 2.47, N 2.60, Si 2.60, Si 2.61, O 2.63, N 2.64, Si 2.66", "next_site_eV": 2.14, "neighbours_there_Å": "N 1.99, N 2.16, Si 2.33, N 2.35, Si 2.43, N 2.54", "guest_moves_Å": 3.5, "film's_largest_move_Å": 1.1, "lesser_sites_passed": 4}], "film's_bonds_changed_at_the_end": {"broken": {"Si–N": 4, "Si–O": 1}, "made": {"Si–N": 6}}, "lasting_change_in_the_film_eV": -2.89}}, "cell 3": {"search": "11 paths that a learned potential proposed, 1274 pulls (551 of them drawing together atoms of the film that had lost a bond) and 20 bands met 409 sites and 88 converged saddles, in 41,287 force calls, of which the last 14,426 gained little or nothing.", "r²SCAN": {"lowest_site": {"film's_bonds_changed": {"broken": {"Si–N": 4, "Si–O": 2}, "made": {"Si–N": 3, "Si–O": 1}}, "neighbours_Å": "N 1.88, N 2.00, O 2.27, Si 2.34, Si 2.36", "guest's_Bader_charge_e": 0.22, "cell's_moment_μB": 1.0, "guest's_Hirshfeld_moment_μB": 0.77, "highest_filled_level": {"over_the_film's_valence_edge_eV": 0.43, "share_on_the_guest": 0.57}, "lowest_empty_level": {"over_the_film's_valence_edge_eV": 1.96, "share_on_the_guest": 0.47}, "film's_strain_energy_eV": 5.17, "atoms_within_3.6_Å_of_the_guest_xyz": "N 1.79 0.53 -0.23; N -1.07 -1.66 0.29; O 0.74 -1.11 -1.84; Si -1.36 1.84 0.48; Si -0.10 0.46 2.31; Si 1.42 1.24 -1.83; N -1.76 0.88 1.88; Si -0.03 -2.38 1.45; N 0.44 -1.23 2.70; Si -1.68 -2.21 -1.19; Si 1.14 -2.54 -1.30; N 1.27 -2.86 0.38; Si 2.75 1.16 1.03; O 1.00 2.74 -1.32; N 0.32 1.00 -3.13; O -0.52 3.20 0.85; N -1.85 -1.19 -2.58; Si 0.94 3.42 0.14; O -2.66 2.39 -0.35"}, "highest_top": {"distance_from_the_lowest_site_Å": 8.0, "film's_bonds_changed_since_then": {"broken": {"Si–N": 3}, "made": {"Si–N": 4, "Si–O": 1}}, "neighbours_Å": "N 1.78, N 2.10, Si 2.31, Si 2.38, O 2.49, Si 2.56", "guest's_Bader_charge_e": 0.02, "cell's_moment_μB": 1.0, "guest's_Hirshfeld_moment_μB": 0.75, "highest_filled_level": {"over_the_film's_valence_edge_eV": 1.47, "share_on_the_guest": 0.5}, "lowest_empty_level": {"over_the_film's_valence_edge_eV": 3.09, "share_on_the_guest": 0.55}, "film's_strain_energy_eV": 7.32, "atoms_within_3.6_Å_of_the_guest_xyz": "N 1.55 -0.88 -0.08; N -1.15 1.32 1.16; Si 1.12 0.10 -2.02; Si -1.77 -0.38 1.54; O -1.94 0.88 -1.29; Si -1.55 -0.73 -1.91; Si -2.27 1.84 -0.04; O 1.40 1.72 -1.93; N -0.24 -0.34 -2.98; N -0.67 -1.18 2.72; N -3.01 -0.80 0.35; N 1.35 2.41 1.59; Si -0.25 2.33 2.25; Si 2.89 -1.36 0.77; O -1.90 -2.48 -1.76"}, "hops": [{"top_eV": 1.79, "neighbours_at_the_top_Å": "N 1.91, N 2.04, Si 2.27, Si 2.30, O 2.34, Si 2.48, O 2.55", "next_site_eV": 0.56, "neighbours_there_Å": "N 1.80, O 2.00, Si 2.26, N 2.36, Si 2.38", "guest_moves_Å": 0.7, "film's_largest_move_Å": 1.4, "lesser_sites_passed": 2}, {"top_eV": 3.46, "neighbours_at_the_top_Å": "N 2.07, Si 2.23, N 2.30, Si 2.38, N 2.40, N 2.77, Si 3.16", "next_site_eV": 1.85, "neighbours_there_Å": "O 1.98, N 2.31, O 2.33, N 2.41, Si 2.42, Si 2.44", "guest_moves_Å": 3.2, "film's_largest_move_Å": 0.9, "lesser_sites_passed": 2}, {"top_eV": 4.02, "top_is": "the highest point of a pull or a band, as no saddle converged", "neighbours_at_the_top_Å": "O 1.90, O 1.94, Si 2.23, N 2.27, Si 2.56", "next_site_eV": 2.25, "neighbours_there_Å": "O 2.00, O 2.01, Si 2.29, N 2.42, N 2.49, Si 2.49", "guest_moves_Å": 2.3, "film's_largest_move_Å": 2.3, "lesser_sites_passed": 6}, {"top_eV": 4.58, "neighbours_at_the_top_Å": "N 2.06, N 2.21, Si 2.23, N 2.32, O 2.41, Si 2.42, N 2.60", "next_site_eV": 0.8, "neighbours_there_Å": "N 1.75, N 2.27, Si 2.33, Si 2.36, N 2.69", "guest_moves_Å": 5.0, "film's_largest_move_Å": 1.8, "lesser_sites_passed": 14}, {"top_eV": 4.87, "neighbours_at_the_top_Å": "N 1.78, N 2.10, Si 2.31, Si 2.38, O 2.49, Si 2.56", "next_site_eV": 0.86, "neighbours_there_Å": "N 1.82, O 1.98, Si 2.27, Si 2.36, N 2.62, N 2.76", "guest_moves_Å": 2.9, "film's_largest_move_Å": 1.9, "lesser_sites_passed": 4}, {"top_eV": 2.19, "top_is": "the highest point of a pull or a band, as no saddle converged", "neighbours_at_the_top_Å": "N 1.81, O 2.02, N 2.08, Si 2.33, Si 2.68", "next_site_eV": 0.56, "neighbours_there_Å": "N 1.80, O 2.00, Si 2.26, N 2.36, Si 2.38", "guest_moves_Å": 1.0, "film's_largest_move_Å": 1.0}], "film's_bonds_changed_at_the_end": {"broken": {"Si–N": 1}, "made": {"Si–N": 1}}, "lasting_change_in_the_film_eV": 0.0}}}, "doubts": ["Some of these results are doubtful; see the notes after them."], "notes_on_the_results": {"doubts": ["At the lowest site in cell 2, the state in r²SCAN, r²SCAN+rVV10 and PBEsol has a moment of about 1 μB, but the structure was found with 3.", "At the lowest site in cell 2, the guest binds to or undoes a flaw of the cell's own (O with 3 bonds), which may hold some of the charge, and may be rarer in a real film.", "The search in cell 2 was still finding lower chains or sites near its end.", "At the lowest site in cell 3, the guest binds to or undoes a flaw of the cell's own (N with 2 bonds), which may hold some of the charge, and may be rarer in a real film.", "In the single step over the highest top in cell 3, one of the film's atoms moves 1.1 Å, and the guest only 0.4 Å. That may be what frees the guest, or a lower chain may avoid it."]}, "run_times": ["further relaxations at one charge, in r²SCAN at the searches' cutoff, in our DFT code, 3 runs (111 atoms): 117 to 182 s each on one H100.", "a stretch of the search for hops, in r²SCAN at the searches' cutoff, in our DFT code, 10 runs (111 atoms): 766 to 4,231 s each on one H100.", "searches for saddles and their ends with a learned potential, and not DFT, 6 runs (111 atoms): 284 to 615 s each on one shared H100.", "saddles from proposed paths, in r²SCAN at the searches' cutoff, in our DFT code, 3 runs (111 atoms): 512 to 612 s each on one H100.", "single points in r²SCAN, with the search for lower states, in our DFT code, 11 runs (110 to 111 atoms): 121 to 965 s each on 8 vCPUs (AMD EPYC 9755).", "single points in r²SCAN, then r²SCAN+rVV10, then PBEsol, with the search for lower states, in our DFT code, 7 runs (111 atoms): 147 to 434 s each on 8 vCPUs (AMD EPYC 9755).", "single points in HSE06, then DD-PBE0, with the search for lower states, in our DFT code, 7 runs (111 atoms): 23 to 46 s each on one H100.", "relaxations of the film with the guest taken out, in r²SCAN at the searches' cutoff, in our DFT code, 3 runs (110 atoms): 225 to 390 s each on 4 vCPUs (AMD EPYC 9755).", "bands that could complete a lower chain, in r²SCAN at the searches' cutoff, in our DFT code, 2 runs (111 atoms): 134 to 156 s each on one H100."]}